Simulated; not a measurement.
{"formula": "Y2S3", "space_group": "Pnma", "property": "point defect", "of": {"defect": "F on S's site", "site": ["S", "4c", 0.273, 0.25, 0.1949]}, "method": {"name": "DD-RSH-CAM supercell at one k-point, with the atoms held where r²SCAN left them after a search in PBEsol, and corrected for its size", "program": "VASP 6.6.1, with our DFT code for the band gap and the permittivities, and pydefect 0.10.1 for the correction", "known_error": "Seventeen donors' levels were 0.19 eV from measured ones on average, but the six deeper than 0.1 eV were 0.4 off and the worst 1.7."}, "notes": ["Charges from +1 to −1 were calculated, in a supercell of 60 atoms whose images lie 10.5 Å apart. There, at one mean-value k-point, away from Γ, VASP relaxed twelve defect structures with PBEsol, and then, with r²SCAN, the best at each charge that the defect held. A relaxation stops, often at its first step in the second functional, once it is predicted to gain under 4 meV more in the first or 8 meV in the second, and that gain is counted. One that runs out of steps may have up to 50 meV left. The size correction (after Kumagai and Oba) uses a static permittivity of 16.5 to 18.2 by axis. Of three sites it is on the one that is lowest at a charge of +1, by 0.04 and 0.66 eV in PBEsol. Its other charges were started only there, and on another site its levels may differ.", "Only the nearest neighbours are listed, so longer bonds may be left out.", "A shallow level's depth isn't the hybrid's own, since the model takes its mass and permittivity from the study in r²SCAN.", "The remaining notes are on the crystal's structure and ground state.", "A real form can lie above another if it is made at high pressure or temperature. DFT can also misrank two forms, as r²SCAN puts rutile above anatase, and hcp Co above bcc."], "caution": "Some of these results are doubtful; see the notes after them.", "structure": {"cell": {"a": 10.638, "b": 3.872, "c": 10.512}, "sites": [["Y", "4c", 0.0099, 0.25, 0.1869], ["Y", "4c", 0.1916, 0.25, 0.5046], ["S", "4c", 0.1188, 0.25, 0.9445], ["S", "4c", 0.273, 0.25, 0.1949], ["S", "4c", 0.4535, 0.25, 0.8729]], "relaxed_in": "r²SCAN", "starting_structure": "a calculated one from the Materials Project"}, "values": {"host_band_gap_eV": 1.66, "stable_charges": [1, 0], "transition_levels": [{"charges": "+1/0", "above_valence_band_eV": 1.64, "below_conduction_band_eV": 0.02, "kind": "shallow donor"}]}, "ground_state": {"method": "r²SCAN", "program": "our DFT code", "energy_above_hull_meV_per_atom": 17, "magnetic_order": "none"}, "notes_on_the_results": {"notes": ["VASP then ran DD-RSH-CAM on two of the defect's structures and on the perfect cell, with the atoms held. Those are the states that were stable in r²SCAN or might become so, and the hybrid hasn't tested any other charge. The valence-band top is the perfect cell's highest level, moved by r²SCAN's step from its k-point to the true top, and the gap of 1.7 eV is DD-RSH-CAM's by our DFT code. DD-RSH-CAM's share of exact exchange falls from 100% at short range to 14% at long range, which is the inverse of the crystal's electronic permittivity, and is half way between at 0.4 Å.", "As the Fermi level rises through the gap, the defect's charge goes from +1 to 0. (+1/0) is shallow: no deeper state of its electron was found, and a hydrogen-like model with a calculated band mass of 0.48 free-electron masses binds it by roughly 0.022 eV. No negative state was found to be stable in the gap.", "Counting from the valence-band top, the study from r²SCAN's energies, in HSE06's gap of 1.5 eV, has (+1/0) shallow, about 0.022 eV from the conduction-band bottom by a hydrogen-like model.", "At a charge of +1, it has 3 Y at 2.42 to 2.46 Å and 1 S at 2.94 Å, where S had 5 Y at 2.80 to 3.37 Å and 1 S at 3.10 Å (of which 2 Y are now 3.77 to 4.20 Å away), and lies 0.8 Å off the site.", "In DD-RSH-CAM some of the charge is in a band at a charge of 0, so that state is left out.", "At a charge of −1 the extra electrons spread widely from each of the search's usual starting structures that settled in PBEsol, whose conduction band lies too low. So four distorted starting structures were relaxed again at a k-point where that band lies 0.82 eV higher. None gave a settled structure with those electrons localised in the gap. A DX centre isn't ruled out.", "These further numbers aren't settled. A state at a charge of 0 isn't counted, since some of the charge is in a band. If it is counted, then by DD-RSH-CAM's own states, at +1 and 0, (+1/0) lies 0.21 eV inside the conduction band. The energy of so spread an electron depends on the cell. At its one k-point, the perfect crystal's lowest empty level lies 0.50 eV above the conduction-band bottom, and the electron gains up to 0.23 eV by exchange with itself.", "The remaining notes are on the crystal's structure and ground state.", "The crystal lies 17 meV per atom above another structure of this formula, one built by analogy with a form of Tm₂S₃, in space group Ia-3.", "Another structure of this formula, a measured one (COD 4030479) in space group P2_1/m, lies 7 meV per atom below the crystal.", "At its size, the gap in r²SCAN is typically 20 to 40% too narrow, by our tests, and can be under half the real one."]}, "run_times": {"this_property": ["Our DFT code, r²SCAN DFPT permittivity and Born charges with their ground state (20 atoms, 72 k-points, further k-points of its own for the field's response): 79 s on 16 vCPUs (AMD EPYC).", "Our DFT code, RPA@r²SCAN dielectric matrix at one q-point with its ground state (20 atoms, 2 k-points, 1,806 empty bands, 150 eV screening cutoff): 2.4 min on 16 vCPUs (Intel Xeon).", "Our DFT code, DD-RSH-CAM single point (20 atoms, 32 k-points): 86 s on 32 vCPUs (Intel Xeon).", "Our DFT code, r²SCAN single point (20 atoms, 24 k-points): 11 s on 4 vCPUs (Intel Xeon).", "Our DFT code, HSE06 single point (20 atoms, 32 k-points): 57 s on 32 vCPUs (Intel Xeon).", "Our DFT code, r²SCAN single point with band energies (20 atoms, 48 k-points, bands at 4 k-points): 18 s on 4 vCPUs (Intel Xeon).", "Our DFT code, r²SCAN DFPT Γ-point phonons, permittivity and Born charges with their ground state (20 atoms, 72 k-points, further k-points of its own for the field's response): 2.7 min on 16 vCPUs (AMD EPYC).", "pydefect, finite-size charge corrections, 12 runs: 2 to 5 s each on 4 vCPUs, summing to 37 s.", "Its runs, timed or not, include those on the perfect crystal, and the semilocal search for the defect's structures."]}}